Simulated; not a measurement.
{"formula": "La2Pt3AlSi4", "space_group": "P-4m2", "property": "electric field gradients and quadrupole couplings", "method": {"name": "r²SCAN", "program": "dft", "known_error": "These runs use's own PAW data, which differ from the ground state's."}, "notes": ["The gradients are for atoms at rest. Vzz is the tensor's principal value of largest size. A coupling is the size of eQVzz/h, for the isotope's tabulated quadrupole moment Q (Stone, IAEA, INDC(NDS)-0833, 2021). A site's number counts its element's sites in the structure's order.", "Spin–orbit coupling is left out, which can move the gradients at and beside Pt. In our tests it moved some heavy elements' by next to nothing, and Bi's in Bi₂Se₃ by over half."], "caution": "Some of these results are doubtful; see the notes after them.", "values": {"sites": {"La": {"Vzz_1e21_V_per_m2": 5.55, "asymmetry": 0.54, "isotope": "139La", "quadrupole_coupling_size_MHz": 27.6, "highest_NQR_line_MHz": 5.74}, "Pt1": {"Vzz_1e21_V_per_m2": -16.2, "asymmetry": 0.0, "Vzz_axis": "along c"}, "Pt2": {"Vzz_1e21_V_per_m2": -2.15, "asymmetry": 0.59, "Vzz_axis": "along c (towards a neighbouring Si)"}, "Al": {"Vzz_1e21_V_per_m2": -2.38, "asymmetry": 0.0, "isotope": "27Al", "quadrupole_coupling_size_MHz": 8.43, "highest_NQR_line_MHz": 2.53}, "Si1": {"Vzz_1e21_V_per_m2": -2.89, "asymmetry": 0.0}, "Si2": {"Vzz_1e21_V_per_m2": -3.09, "asymmetry": 0.0}, "Si3": {"Vzz_1e21_V_per_m2": -0.06, "asymmetry": 0.53}}}, "structure": {"cell": {"a": 4.246, "c": 10.207}, "sites": [["La", "2g", 0, 0.5, 0.2562], ["Pt", "1a", 0, 0, 0], ["Pt", "2g", 0, 0.5, 0.6178], ["Al", "1b", 0.5, 0.5, 0], ["Si", "1c", 0.5, 0.5, 0.5], ["Si", "1d", 0, 0, 0.5], ["Si", "2g", 0, 0.5, 0.8589]], "relaxed_in": "r²SCAN", "starting_structure": "a calculated one from the Alexandria database"}, "ground_state": {"method": "r²SCAN", "program": "dft", "energy_above_hull_meV_per_atom": 16, "magnetic_order": "none"}, "notes_on_the_results": {"notes": ["By Löwdin's projections in the DFT code, Pt1's d orbitals hold 8.98 electrons, and dxy + dx²−y² − (dxz + dyz)/2 − dz² is +0.03, with z along the axis of Vzz; Pt2's d orbitals hold 8.90 electrons, and dxy + dx²−y² − (dxz + dyz)/2 − dz² is −0.04, with z along the axis of Vzz. These counts move charge from anions to cations, so they compare only between sites with like neighbours, and to about 0.03 electron. A positive imbalance makes Vzz more positive, but uneven p orbitals, which aren't counted, often outweigh it.", "The gradient at Pt1 and Pt2 is what is left of large parts that cancel.", "At La, Al, Si1, Si2 and Si3, a coarser mesh of k-points may change the gradient by up to a quarter, or by 0.04 × 10²¹ V/m² where it is small.", "We haven't compared a gradient at Pt1 and Pt2 with measurement, so the known error doesn't cover it."]}, "run_times": {"this_property": ["r²SCAN single point with electric field gradients (10 atoms, 2,250 k-points): 73 s on 4 vCPUs (Intel Xeon).", "r²SCAN single point with electric field gradients on a coarser k-mesh as a check (10 atoms, 968 k-points): 94 s on 4 vCPUs (Intel Xeon).", "r²SCAN single point (10 atoms, 486 k-points): 35 s on 4 vCPUs (AMD EPYC).", "Together these used 13 vCPU-minutes."]}}